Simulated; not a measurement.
{"formula": "C40H26Br2", "space_group": "C2", "property": "band gap", "method": {"name": "HSE06, without phonons or spin–orbit coupling, but for the values that name the coupling", "program": "dft", "known_error": ""}, "notes": ["HSE06's band edges were sought on its k-mesh, at points where the ground state's bands lie at or near their edges, and where its own levels pointed to a narrower gap. So a place that symmetry doesn't fix is usually taken from those bands, and is only rough.", "Coordinates of k are in the reciprocal axes of the conventional cell."], "values": {"band_gap_eV": 3.05, "gap_type": "indirect", "valence_top_at": "Γ", "conduction_bottom_at": "near k = (0, 0.47, 0.5)", "least_direct_gap_eV": 3.17, "least_direct_gap_at": "near k = (0, 0.4, 0.5)", "band_gap_with_spin_orbit_eV": 3.05}, "structure": {"cell": {"a": 25.576, "b": 5.44, "c": 10.976, "beta": 110.98}, "sites": [["C", "4c", 0.021, -0.0004, 0.2383], ["C", "4c", 0.0268, 0.7795, 0.0429], ["C", "4c", 0.0351, 0.0241, 0.3721], ["C", "4c", 0.0408, 0.8018, 0.1859], ["C", "4c", 0.0692, 0.8495, 0.4564], ["C", "4c", 0.0758, 0.6303, 0.2714], ["C", "4c", 0.075, 0.7822, 0.9982], ["C", "4c", 0.08, 0.6132, 0.9066], ["C", "4c", 0.0894, 0.6526, 0.4053], ["C", "4c", 0.1151, 0.9693, 0.044], ["C", "4c", 0.123, 0.6391, 0.859], ["C", "4c", 0.1376, 0.4827, 0.7625], ["C", "4c", 0.1574, 1, 0.9943], ["C", "4c", 0.1608, 0.8364, 0.9], ["C", "4c", 0.188, 0.6126, 0.7528], ["C", "4c", 0.2001, 0.8242, 0.8317], ["C", "4c", 0.2212, 0.5486, 0.6821], ["C", "4c", 0.2235, 0.4202, 0.2389], ["C", "4c", 0.2346, 0.2035, 0.311], ["C", "4c", 0.2437, 0.9802, 0.8343], ["H", "4c", 0.0056, 0.1348, 0.8276], ["H", "4c", 0.0199, 0.1813, 0.4104], ["H", "4c", 0.0497, 0.4661, 0.8728], ["H", "4c", 0.0801, 0.8686, 0.5611], ["H", "4c", 0.092, 0.4763, 0.2329], ["H", "4c", 0.1032, 0.4731, 0.6679], ["H", "4c", 0.1166, 0.5167, 0.4693], ["H", "4c", 0.1116, 0.0962, 0.1169], ["H", "4c", 0.1468, 0.2924, 0.7958], ["H", "4c", 0.187, 0.1498, 0.0284], ["H", "4c", 0.1893, 0.5392, 0.238], ["H", "4c", 0.2138, 0.3827, 0.6239], ["H", "4c", 0.2471, 0.6462, 0.1071], ["Br", "4c", 0.1863, 0.1026, 0.3991]], "relaxed_in": "r²SCAN+rVV10", "starting_structure": "a measured one from the Crystallography Open Database"}, "ground_state": {"method": "r²SCAN+rVV10", "program": "dft", "energy_above_hull_meV_per_atom": 168, "band_gap_eV": 2.46, "magnetic_order": "none"}, "notes_on_the_results": {"notes": ["Spin–orbit coupling doesn't change the gap in r²SCAN on this structure, and so is taken not to change HSE06's."]}, "run_times": {"this_property": ["HSE06 single point with band energies (68 atoms, 15 k-points, bands at 8 k-points): 76 s on 32 vCPUs (Intel Xeon).", "r²SCAN single point, 2 runs (68 atoms): 16 s (15 k-points) and 33 s (60 k-points) on 16 vCPUs (Intel Xeon).", "r²SCAN single point with band energies, 2 runs (68 atoms, 15 k-points): 22 s (bands at 44 k-points) and 41 s (bands at 31 k-points) on 16 vCPUs.", "r²SCAN+SOC single point with band energies (68 atoms, 15 k-points, with a search for the band edges over many further k-points): 91 s on 16 vCPUs (AMD EPYC).", "Together these used 95 vCPU-minutes.", "Of these, the runs added for a study of the band edges with spin–orbit coupling (methods run: r²SCAN, r²SCAN+SOC) used 54 vCPU-minutes.", "A calculation may also rest on runs that weren't added for it."]}}